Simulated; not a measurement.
{"formula": "Rh4Pt3Sn", "space_group": "C2/m", "property": "plasma frequency and Fermi velocity", "method": {"name": "r²SCAN", "program": "The DFT code and BoltzTraP2 26.3.1", "known_error": "In our tests on 28 metals, its plasma frequencies missed the measured ones by 13% in the median and were mostly too high, most of all in the magnets Fe and FeSn, at 1.7 and 2.6 times the measured."}, "notes": ["BoltzTraP2 interpolated the bands from 11012 irreducible k-points. The sums over the Fermi surface are at 300 K, without spin–orbit coupling. The plasma frequency is Drude's, unscreened. All electrons are taken to have one mean free path λ, which isn't calculated. Correlations that make electrons heavier are left out."], "structure": {"cell": {"a": 8.666, "b": 3.947, "c": 7.884, "beta": 117.18}, "sites": [["Rh", "4i", 0.2489, 0, 0.3721], ["Rh", "4i", 0.2502, 0, 0.876], ["Pt", "2a", 0, 0, 0], ["Pt", "4i", 0.4999, 0, 0.7542], ["Sn", "2c", 0, 0, 0.5]], "relaxed_in": "r²SCAN", "starting_structure": "a calculated one from the Alexandria database"}, "values": {"plasma_frequency_eV": 3.53, "rms_fermi_velocity_1e5_m_per_s": 2.21, "resistivity_times_mean_free_path_1e-16_ohm_m2": 9.9, "lowest_plasma_frequency_eV": 3.4, "highest_plasma_frequency_eV": 3.66, "resistivity_times_mean_free_path_along_best_axis_1e-16_ohm_m2": 9.42, "resistivity_times_mean_free_path_along_worst_axis_1e-16_ohm_m2": 10.2}, "ground_state": {"method": "r²SCAN", "program": "dft", "energy_above_hull_meV_per_atom": 69, "magnetic_order": "none"}, "notes_on_the_results": {"notes": ["The plasma frequency is 3.66 eV along a, 3.53 normal to the ab plane and 3.40 along b, with a root mean square of 3.53. On their own k-mesh, these sums have 1.46 states per eV and atom at the Fermi level.", "The resistivity times λ is 9.42 × 10⁻¹⁶ Ω m² at 14° from a, 10.1 at 14° from the normal to the ab plane and 10.2 along b, with a harmonic mean of 9.90."]}, "run_times": {"this_property": ["r²SCAN single point with band energies, 20 runs (8 atoms, 400 k-points): from 11 s (bands at 320 k-points) to 46 s (bands at 682 k-points) on 16 vCPUs, summing to 8.9 min.", "BoltzTraP2, band interpolation and Boltzmann transport, 3 runs (8 atoms, 9 bands): from 4 s (163 irreducible k-points) to 9 s (1,363 irreducible k-points) on 4 vCPUs (Intel Xeon), summing to 17 s.", "BoltzTraP2, band interpolation and Boltzmann transport, 2 runs (8 atoms, 9 bands): 38 s (3,727 irreducible k-points) and 5.3 min (11,012 irreducible k-points) on 32 vCPUs (AMD EPYC).", "Together these used 5.6 vCPU-hours."]}}